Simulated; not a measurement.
{"formula": "Y3MgAgAu2Ga2", "space_group": "Amm2", "property": "plasma frequency and Fermi velocity", "method": {"name": "r²SCAN", "program": "The DFT code and BoltzTraP2 26.3.1", "known_error": "In our tests on 28 metals, its plasma frequencies missed the measured ones by 13% in the median and were mostly too high, most of all in the magnets Fe and FeSn, at 1.7 and 2.6 times the measured."}, "notes": ["BoltzTraP2 interpolated the bands from 472 irreducible k-points. The sums over the Fermi surface are at 300 K, without spin–orbit coupling. The plasma frequency is Drude's, unscreened. All electrons are taken to have one mean free path λ, which isn't calculated. Correlations that make electrons heavier are left out."], "structure": {"cell": {"a": 3.908, "b": 13.086, "c": 7.526}, "sites": [["Y", "2a", 0, 0, 0], ["Y", "4d", 0, 0.2099, 0.392], ["Mg", "2b", 0.5, 0, 0.3504], ["Ag", "2a", 0, 0, 0.6046], ["Au", "4e", 0.5, 0.1639, 0.0986], ["Ga", "4e", 0.5, 0.1293, 0.7177]], "relaxed_in": "r²SCAN", "starting_structure": "a calculated one from the Open Quantum Materials Database"}, "values": {"plasma_frequency_eV": 3.78, "rms_fermi_velocity_1e5_m_per_s": 4.86, "resistivity_times_mean_free_path_1e-16_ohm_m2": 18.1, "lowest_plasma_frequency_eV": 2.52, "highest_plasma_frequency_eV": 5.37, "resistivity_times_mean_free_path_along_best_axis_1e-16_ohm_m2": 9.06, "resistivity_times_mean_free_path_along_worst_axis_1e-16_ohm_m2": 40.2}, "ground_state": {"method": "r²SCAN", "program": "dft", "energy_above_hull_meV_per_atom": 41, "magnetic_order": "none"}, "notes_on_the_results": {"notes": ["The plasma frequency is 5.37 eV along a, 2.78 along c and 2.52 along b, with a root mean square of 3.78. On their own k-mesh, these sums have 0.50 states per eV and atom at the Fermi level.", "The resistivity times λ is 9.06 × 10⁻¹⁶ Ω m² along a, 32.7 along c and 40.2 along b, with a harmonic mean of 18.1."]}, "run_times": {"this_property": ["r²SCAN single point with band energies (9 atoms, 240 k-points, bands at 73 k-points): 29 s on 4 vCPUs (AMD EPYC).", "r²SCAN single point with band energies, 4 runs (9 atoms, 240 k-points): from 13 s (bands at 190 k-points) to 31 s (bands at 320 k-points) on 16 vCPUs, summing to 95 s.", "BoltzTraP2, band interpolation and Boltzmann transport, 3 runs (9 atoms, 7 bands): from 8 s (472 irreducible k-points) to 10 s (190 irreducible k-points) on 4 vCPUs (AMD EPYC), summing to 28 s.", "Together these used 29 vCPU-minutes."]}}